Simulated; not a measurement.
{"formula": "FeScO3", "space_group": "Pnma", "property": "orbital make-up of the electronic states", "method": {"name": "r²SCAN+U (U = 2.5 eV on Fe), with Löwdin's projections of the states", "program": "our DFT code", "known_error": "In our tests on eleven compounds of Cr to Ni, VASP's U, which acts on other orbitals than our DFT code's, gave the d states 1 to 9 points more of the valence edge, in one made the lowest empty state another band's, and moved the d states' centre up by up to 0.4 eV and the anion's p down by up to 0.6 in the five where those were compared, while another choice of orbitals often changes a share by 10 to 60% of itself."}, "notes": ["Our DFT code projects the states on free atoms' orbitals, made orthogonal by Löwdin's method, and our own script averages over energy, so counts and shares are approximate.", "A shell's centre is the mean energy of the middle 80% of its filled states, over all its element's atoms, and its marks are the means around their 10% and 90% points. Its count includes its share of the bonds, so a formally empty shell has one too.", "What a shell has below the lowest energy that is counted, as in the 2s bands of N, O and F, is left out, so its count can be short.", "Energies are from the valence-band top, and states are counted down to −12 eV. A shell may have gaps between its marks, so its centre is a mean and needn't be a level. Weight in a distant band can pull a mark far out, and the centre too.", "The U lowers the filled states of the shell that it acts on and raises the empty ones, so these figures depend on its size.", "The shares of the highest filled and the lowest empty state are means over any states that are degenerate with them. Those within 0.3 eV can differ, since a flatter band nearby can outweigh that state.", "The rest of the states lies in shells that aren't named, such as most elements' outer s, or in no orbital, as between the atoms. Most metals' empty p shells aren't projected on, so their neighbours' counts and shares take in part of that weight.", "The d shell of Sc is wide enough to take in part of the neighbours' states, so its weight in the filled states can be too high.", "The remaining notes are on the crystal's structure and ground state.", "Another structure of this formula, one from the Materials Project in space group P6_3cm, lies 26 meV per atom below the crystal.", "In our tests on oxides, the gap in r²SCAN with a U missed measured ones by 0.5 eV on average, and was about as often too wide as too narrow.", "r²SCAN+U can choose the wrong magnetic order, or give one to a crystal that really has none."], "values": {"filled_shells": {"Fe 3d": {"electrons_per_atom": 5.7, "centre_eV": -5.55, "lower_mark_eV": -6.7, "upper_mark_eV": -1.6}, "Sc 3d": {"electrons_per_atom": 1.2, "centre_eV": -3.09, "lower_mark_eV": -5.3, "upper_mark_eV": -1.2}, "O 2p": {"electrons_per_atom": 5.1, "centre_eV": -2.75, "lower_mark_eV": -5.4, "upper_mark_eV": -0.8}}, "shares_within_0.3_eV_of_the_valence_band_top_percent": {"O 2p": 72, "Fe 3d": 21, "Sc 3d": 3, "the rest": 4}, "shares_within_0.3_eV_of_the_conduction_band_bottom_percent": {"Fe 3d": 87, "O 2p": 8, "Sc 3d": 4, "the rest": 1}, "shares_of_the_highest_filled_state_percent": {"O 2p": 72, "Fe 3d": 21, "Sc 3d": 2, "the rest": 4}, "shares_of_the_lowest_empty_state_percent": {"Fe 3d": 84, "Sc 3d": 10, "O 2p": 4, "the rest": 2}}, "structure": {"cell": {"a": 5.382, "b": 7.591, "c": 5.047}, "sites": [["Fe", "4a", 0, 0, 0], ["Sc", "4c", 0.0694, 0.25, 0.4735], ["O", "4c", 0.4345, 0.25, 0.6452], ["O", "8d", 0.1911, 0.5746, 0.687]], "relaxed_in": "r²SCAN+U (U = 2.5 eV on Fe)", "starting_structure": "a calculated one from the Materials Project"}, "ground_state": {"method": "r²SCAN+U", "program": "our DFT code", "energy_above_hull_meV_per_atom": 49, "magnetic_order": "antiferromagnetic"}, "run_times": {"this_property": ["Our DFT code, r²SCAN+U single point with density of states (20 atoms, 100 k-points, 968-point k-mesh for the density of states, spin-polarised): 83 s on 16 vCPUs (AMD EPYC)."]}}